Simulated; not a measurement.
{"formula": "SmRu2", "space_group": "Fd-3m", "property": "electric field gradients and quadrupole couplings", "method": {"name": "r²SCAN", "program": "our DFT code", "known_error": "In our tests on 74 crystals, none a known magnet or with a U, 83 quadrupole couplings lay typically 10% from the measured ones, but small ones can be far off, and in four salts with nearly degenerate d orbitals Fe's Mössbauer splittings were mostly 1.6 to 3 times too large."}, "notes": ["The gradients are for atoms at rest. Vzz is the tensor's principal value of largest size. A coupling is the size of eQVzz/h, for the isotope's tabulated quadrupole moment Q (Stone, IAEA, INDC(NDS)-0833, 2021).", "The gradients are those of the magnetic state, whose order, uneven filling of the orbitals or slight distortion can give a site a gradient or an asymmetry that the structure's symmetry forbids. Where it makes a site's atoms differ, the largest is given. An NQR line leaves out the hyperfine field of that order, which would split it.", "In our tests on five metals of lanthanides with 4f in the core, each relaxed in both codes, our DFT code's and VASP's gradients at atoms other than the lanthanide and Pt differed by up to a quarter, and small ones and their asymmetries by more.", "Any hyperfine field from the 4f moments of Sm is left out.", "The remaining notes are on the crystal's structure and ground state.", "A real form can lie above another if it is made at high pressure or temperature. DFT can also misrank two forms, as r²SCAN puts rutile above anatase, and hcp Co above bcc.", "Sm is calculated as trivalent, with its 4f electrons held in the core, so their moment and levels are left out. Its PAW file is pslibrary's, regenerated with an added f projector that was set by agreement with VASP."], "caution": "The crystal's structure or ground state is in some doubt; see the notes after the results.", "values": {"sites": {"Sm": {"Vzz_1e21_V_per_m2": 0.0}, "Ru": {"Vzz_1e21_V_per_m2": -2.92, "asymmetry": 0.0, "Vzz_axis": "along ⟨111⟩", "isotope": "101Ru", "quadrupole_coupling_size_MHz": 32.5, "highest_NQR_line_MHz": 9.75}}}, "structure": {"origin_choice": 2, "cell": {"a": 7.575}, "sites": [["Sm", "8a", 0.125, 0.125, 0.125], ["Ru", "16d", 0.5, 0.5, 0.5]], "relaxed_in": "r²SCAN", "starting_structure": "a measured one from the Crystallography Open Database"}, "ground_state": {"method": "r²SCAN", "program": "our DFT code", "energy_above_hull_meV_per_atom": 23, "magnetic_order_without_4f_moments": "ferromagnetic", "kind_of_order_is_decided_in_this_method": false}, "notes_on_the_results": {"notes": ["Among the atoms of Ru, Vzz lies along 4 different directions.", "By Löwdin's projections, Ru's d orbitals hold 7.30 electrons, and dxy + dx²−y² − (dxz + dyz)/2 − dz² is +0.26, with z along the axis of Vzz. These counts move charge from anions to cations, so they compare only between sites with like neighbours, and to about 0.03 electron. A positive imbalance makes Vzz more positive, but uneven p orbitals, which aren't counted, often outweigh it.", "The remaining notes are on the crystal's structure and ground state.", "The crystal lies 23 meV per atom above another structure of this formula, one from the Materials Project in space group P6_3/mmc.", "The magnetic order is undecided, since the lowest states are too close to rank with confidence. DFT often gives a metal weak moments, outside its 4f shells, that the real one lacks, so this one's may not be real. In the real crystal, ordered 4f spins can induce such weak moments, and set their order."]}, "run_times": {"this_property": ["Our DFT code, r²SCAN single point with electric field gradients (6 atoms, 15×15×15 k-mesh, spin-polarised): 18 s on 16 vCPUs (AMD EPYC).", "Our DFT code, r²SCAN single point with electric field gradients (6 atoms, 12×12×12 k-mesh, spin-polarised): 30 s on 4 vCPUs (AMD EPYC).", "Our DFT code, r²SCAN single point (6 atoms, 1,024 k-points, spin-polarised): 28 s on 4 vCPUs (AMD EPYC).", "Together these used 8.7 vCPU-minutes."]}}